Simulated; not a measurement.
{"formula": "Rb3Bi2NpS6", "space_group": "C2/m", "property": "refractive index and optical absorption", "method": {"name": "r²SCAN+rVV10 by independent particles, moved to HSE06's gap, without excitons, local fields, phonons or spin–orbit coupling", "program": "dft", "known_error": "In our test on PbTe, whose gap spin–orbit coupling nearly closes, this method falsely made it a solar cell of 28% efficiency."}, "notes": ["In a magnet one shift for all transitions is crude, and those within an ion's own shell, which colour many such crystals, are missing. With Bi and Np, spin–orbit coupling could lower the edge by anything from almost nothing to about 1.2 eV, and no value from this spectrum is corrected for that. If p, d or f levels of Bi and Np form a band edge, spin–orbit coupling mixes them, which can brighten a weak or forbidden transition, though not one that parity forbids, and can shrink the spread between polarisations. r²SCAN+rVV10 misplaces the f levels of Np, so the transitions from or to them are unreliable.", "Spin–orbit coupling, which is left out, splits a partly filled f shell, and may change the gap and this spectrum markedly.", "The onsets share the error of HSE06's gap. We have no test on such magnets, and in our tests on four magnetic dioxides of actinides HSE06 missed the measured gap by 0.3 eV on average.", "The remaining notes are on the crystal's structure and ground state.", "A partly filled 5f shell has several states in r²SCAN, and a calculation can end in one that is up to 0.1 eV per atom above the lowest, with another gap and another ranking of the magnetic orders.", "The ground state's moments on neptunium are the spins alone, without the orbital moments that spin–orbit coupling brings. The real moments on neptunium, and their order, may be quite different, or they may vanish.", "r²SCAN puts the filled 5f levels of neptunium too high and the empty ones too low, so the real gap may be much wider than r²SCAN's.", "The ground state's two gaps alone don't show whether spin–orbit coupling has inverted the bands.", "With spin–orbit coupling a gap in r²SCAN+rVV10 is usually too narrow, unless the bands are inverted, so it needn't be nearer the real one than the gap without.", "r²SCAN+rVV10 can choose the wrong magnetic order, or give one to a crystal that really has none."], "caution": "Some of these results are doubtful; see the notes after them.", "values": {"refractive_index_at_long_wavelengths": 2.44, "electronic_permittivity": 5.96, "refractive_index_at_589_nm": 2.62, "refractive_index_at_589_nm_by_polarisation": {"perpendicular to the ab plane": 2.46, "at 20° from a": 2.69, "at 20° from b": 2.69}, "birefringence_at_long_wavelengths": 0.174, "birefringence_at_589_nm": 0.234, "abbe_number": null, "onset_of_direct_absorption_at_1_per_μm_eV": 2.55, "onset_above_band_gap_eV": 0.49, "onset_of_direct_absorption_at_10_per_μm_eV": 4.02, "direct_absorption_at_589_nm_per_μm": 0, "efficiency_of_an_ideal_solar_cell_0.5_μm_thick_by_direct_absorption_percent": 10.4}, "structure": {"cell": {"a": 7.19, "b": 12.453, "c": 8.001, "beta": 107.42}, "sites": [["Rb", "2a", 0, 0, 0], ["Rb", "4g", 0, 0.3323, 0], ["Bi", "4h", 0, 0.1665, 0.5], ["Np", "2d", 0, 0.5, 0.5], ["S", "4i", 0.2354, 0, 0.7017], ["S", "8j", 0.2331, 0.3341, 0.7014]], "relaxed_in": "r²SCAN+rVV10", "starting_structure": "a calculated one from the Alexandria database"}, "ground_state": {"method": "r²SCAN+rVV10", "program": "dft", "energy_above_hull_meV_per_atom": 0, "magnetic_order": "antiferromagnetic", "kind_of_order_is_decided_in_this_method": false}, "notes_on_the_results": {"notes": ["Spin–orbit coupling takes much of r²SCAN+rVV10's gap, so this spectrum, which lacks it, may be far from the real one.", "Every transition is moved up by 0.98 eV, which makes the least direct gap 2.13 eV, as in HSE06. The band gap in HSE06 is 2.06 eV, and without phonons nothing is absorbed between the two.", "The transition across r²SCAN+rVV10's least direct gap is forbidden or nearly so: its Kane energy 2|p|²/m is under 0.01 eV. The first transition at that point whose mean Kane energy is 1 eV or more lies 2.21 eV higher.", "Direct absorption that is under 1 per μm, but can still matter in a thick piece, begins at the least direct gap of 2.13 eV.", "Some polarisation reaches 1 per μm at 2.49 eV, and at 2.82 eV all of them do, a spread of 0.33 eV. The first polarisation lies at 36° from b and the last nearly perpendicular to the ab plane, 89° apart.", "Up to 9 eV, the mean ε₂, smoothed by 0.1 eV, has a peak of 14 at 5.0 eV.", "The mean index rises by 0.1831 from 656 to 486 nm, for an Abbe number of 8.8, which doesn't count, since the crystal absorbs at or near those wavelengths.", "Sunlight (AM1.5G) offers 13.3 mA/cm² above the band gap of 2.06 eV, of which a film 500 nm thick on a mirror, with no reflection at its front, absorbs 6.5 by direct transitions. With only the radiative loss of a perfect absorber with that gap, a film's efficiency would be 10.4%.", "The remaining notes are on the crystal's structure and ground state.", "Its orders lie further apart than couplings of spins could put them, mostly by their fillings of the 5f orbitals, so the order is in doubt."]}, "run_times": {"this_property": ["HSE06 single point with band energies, 2 runs (24 atoms, 12 k-points, bands at 6 k-points, spin-polarised): 8.8 to 13 min each on 32 vCPUs (Intel Xeon).", "PBEsol+U single point, 2 runs (24 atoms, 4 k-points, spin-polarised): 20 s to 6.4 min each on 4 vCPUs (Intel Xeon).", "PBEsol+U search for the lowest filling of the orbitals (24 atoms, 4 k-points, spin-polarised, light settings): 4.1 min on 4 vCPUs (Intel Xeon).", "r²SCAN+rVV10 single point with independent-particle optics, with its SCF unconverged (24 atoms, 64 k-points, 145 empty bands, spin-polarised): 13 min on 16 vCPUs (Intel Xeon).", "r²SCAN+rVV10 single point with independent-particle optics (24 atoms, 64 k-points, 145 empty bands, k·p interpolation between the k-points, spin-polarised): 68 min on 16 vCPUs (Intel Xeon).", "r²SCAN+rVV10 single point with independent-particle optics (24 atoms, 64 k-points, 1 k-point for the optics, 62 empty bands, spin-polarised): 8.1 min on 32 vCPUs (Intel Xeon).", "Together these used 38 vCPU-hours."]}}